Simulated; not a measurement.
{"formula": "Cs3HoEr2Te6", "space_group": "C2/m", "property": "band gap", "method": {"name": "HSE06, without phonons or spin–orbit coupling, but for the values that name the coupling", "program": "our DFT code", "known_error": "In our tests on six semiconductors with 4f electrons in the core, HSE06's gap was narrower than the measured one, mostly an edge of absorption, by 0.35 eV on average and by up to 0.6."}, "notes": ["HSE06's band edges were sought on its k-mesh, at points where the ground state's bands lie at or near their edges, and where its own levels pointed to a narrower gap. So a place that symmetry doesn't fix is usually taken from those bands, and is only rough.", "Real 4f levels can lie within the gap, and absorb light below it.", "Coordinates of k are in the reciprocal axes of the conventional cell.", "The remaining notes are on the crystal's structure and ground state.", "Ho and Er are calculated as trivalent, with their 4f electrons held in the core, so those moments and levels are left out. Their PAW files are pslibrary's, regenerated with an added f projector that was set by agreement with VASP.", "The ground state's values with spin–orbit coupling are our DFT code's without it, plus the changes that VASP finds in r²SCAN, since our DFT code can't add it with our PAW files that hold 4f electrons in the core."], "caution": "The crystal's structure or ground state is in some doubt; see the notes after the results.", "values": {"band_gap_eV": 1.9, "gap_type": "indirect", "valence_top_at": "Γ", "conduction_bottom_at": "zone-boundary point k = (0.5, 0.5, −0.5)", "least_direct_gap_eV": 2.58, "least_direct_gap_at": "near k = (0.51, 0.29, −0.45)", "band_gap_with_spin_orbit_eV": 1.59, "least_direct_gap_with_spin_orbit_eV": 2.39}, "structure": {"cell": {"a": 7.73, "b": 13.389, "c": 9.215, "beta": 106.24}, "sites": [["Cs", "2a", 0, 0, 0], ["Cs", "4g", 0, 0.3337, 0], ["Ho", "2d", 0, 0.5, 0.5], ["Er", "4h", 0, 0.1667, 0.5], ["Te", "4i", 0.2289, 0, 0.6897], ["Te", "8j", 0.2305, 0.3329, 0.6899]], "relaxed_in": "r²SCAN+rVV10", "starting_structure": "a calculated one from the Alexandria database"}, "ground_state": {"method": "r²SCAN+rVV10", "program": "our DFT code", "energy_above_hull_meV_per_atom": 0, "band_gap_eV": 1.52, "band_gap_with_spin_orbit_eV": 1.22, "magnetic_order_without_4f_moments": "none"}, "notes_on_the_results": {"notes": ["The gap with spin–orbit coupling is HSE06's, less the 0.31 eV that the coupling takes from the gap in VASP's r²SCAN on this structure. That is only an estimate, and may be too wide, since VASP's band edges weren't searched for. The least direct gap with it is estimated in the same way. The coupling can't be added in our DFT code, since our PAW files with 4f electrons in the core are only scalar-relativistic.", "The remaining notes are on the crystal's structure and ground state.", "The ground state's band edges weren't searched for again with spin–orbit coupling, so its gap with that may be too wide."]}, "run_times": {"this_property": ["Our DFT code, HSE06 single point with band energies (12 atoms, 3×3×3 k-mesh, bands at 6 k-points): 5.3 min on 16 vCPUs (Intel Xeon)."]}}